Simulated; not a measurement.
{"formula": "Ti3Co2Si3", "space_group": "Cmcm", "property": "magnetic ground state among collinear orders", "method": {"name": "r²SCAN", "program": "dft", "known_error": "On metals of V to Ni other than oxides and halides in our tests, it told rightly whether a magnet has a net moment or is an antiferromagnet in 82 of 96, made strong magnets' net moments 14% too large on average, and gave moments to 13 of 22 that have no magnetic order. Its competing phases and elements may have used any of our builds. Put on one zero, their energies agreed within 0.13 meV per atom in nine of ten, but about one magnetic run in fifty ended in another state."}, "notes": ["The moments are spins alone, and a site's is that within a sphere whose radius is about 0.4 of its atom's shortest bond.", "A label such as Ti1 counts that element's sites, in the structure's order.", "r²SCAN puts the magnetic metals Cr, Fe and Co too low in energy beside many of their compounds, so one that has been made can seem unstable, most of all where that element is among its competing phases.", "Plain r²SCAN's moments in the antiferromagnetic metals that we tested were about right where the measured ones are large, but 1 to 2 μB too high where those are about 2 μB or less. Plain r²SCAN also gives moments, small or large, to many metals that have no magnetic order."], "caution": "Some of these results are doubtful; see the notes after them.", "structure": {"cell": {"a": 3.678, "b": 9.596, "c": 12.197}, "sites": [["Ti", "4c", 0, 0.1404, 0.25], ["Ti", "8f", 0, 0.4268, 0.1149], ["Co", "8f", 0, 0.2761, 0.5837], ["Si", "4c", 0, 0.8438, 0.25], ["Si", "8f", 0, 0.1082, 0.0447]], "relaxed_in": "r²SCAN", "starting_structure": "a guess, made by putting other elements into another crystal's structure, and relaxing or resizing it with learned potentials"}, "values": {"magnetic_order": "antiferromagnetic", "kind_of_order_is_decided_in_this_method": true, "net_moment_μB_per_formula_unit": 0.0, "site_moments_μB": {"Ti1": [0.16, -0.16], "Co": [0.47, -0.47]}, "list_of_orders": [{"order": "the ground state's order (spins opposed in none of the Co–Co pairs at 2.78 Å and all at 4.75 Å)", "energy_meV_per_magnetic_atom": -5.6}, {"order": "parallel spins", "energy_meV_per_magnetic_atom": 0}, {"order": "spins opposed in half of the Co–Co pairs at 2.78 Å and all at 4.75 Å (0.2 μB on Co)", "energy_meV_per_magnetic_atom": 1.2}, {"order": "spins opposed in half of the Co–Co pairs at 2.78 Å and none at 4.75 Å (0.2 μB on Co)", "energy_meV_per_magnetic_atom": 1.2}]}, "ground_state": {"method": "r²SCAN", "program": "dft", "energy_above_hull_meV_per_atom": 37}, "notes_on_the_results": {"notes": ["By their coarse meshes of k-points, the list's energies can be several meV off.", "Spins are parallel out to 4.06 Å, and opposed in all of the Co–Co pairs at 4.76 Å and in all at 5.14 Å. The spins form alternating (010) layers, 4.8 Å apart. DFT often gives a metal weak moments that the real one lacks, so this one's may not be real.", "This is the lowest state found from 14 collinear starts. The list's distances and energies, per Co, are from rougher runs with fewer k-points, on the structure relaxed from parallel spins. With the two compared states relaxed and with the full k-points, this state lies 5.0 meV per Co below parallel spins. The list leaves out the state without moments, which lies at +1.5."]}}